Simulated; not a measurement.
{"formula": "ScZrAl2", "space_group": "Cmmm", "property": "electric field gradients and quadrupole couplings", "method": {"name": "r²SCAN", "program": "dft", "known_error": "In our tests on 74 crystals, none a known magnet or with a U, 83 quadrupole couplings lay typically 10% from the measured ones, but small ones can be far off, and in four salts with nearly degenerate d orbitals Fe's Mössbauer splittings were mostly 1.6 to 3 times too large."}, "notes": ["The gradients are for atoms at rest. Vzz is the tensor's principal value of largest size. A coupling is the size of eQVzz/h, for the isotope's tabulated quadrupole moment Q (Stone, IAEA, INDC(NDS)-0833, 2021).", "The gradients are those of the magnetic state, whose order, uneven filling of the orbitals or slight distortion can give a site a gradient or an asymmetry that the structure's symmetry forbids. Where it makes a site's atoms differ, the largest is given. An NQR line leaves out the hyperfine field of that order, which would split it."], "caution": "Some of these results are doubtful; see the notes after them.", "structure": {"cell": {"a": 6.099, "b": 8.356, "c": 3.025}, "sites": [["Sc", "2a", 0, 0, 0], ["Zr", "2b", 0.5, 0, 0], ["Al", "4f", 0.25, 0.25, 0.5]], "relaxed_in": "r²SCAN", "starting_structure": "a calculated one from the Alexandria database"}, "values": {"sites": {"Sc": {"Vzz_1e21_V_per_m2": -1.4, "asymmetry": 0.14, "isotope": "45Sc", "quadrupole_coupling_size_MHz": 7.47, "highest_NQR_line_MHz": 1.6}, "Zr": {"Vzz_1e21_V_per_m2": -3.9, "asymmetry": 0.12, "isotope": "91Zr", "quadrupole_coupling_size_MHz": 16.6, "highest_NQR_line_MHz": 4.96}, "Al": {"Vzz_1e21_V_per_m2": -2.54, "asymmetry": 0.06, "Vzz_axis": "at 41° to its shortest bond (to Zr)", "isotope": "27Al", "quadrupole_coupling_size_MHz": 9.01, "highest_NQR_line_MHz": 2.7}}}, "ground_state": {"method": "r²SCAN", "program": "dft", "energy_above_hull_meV_per_atom": 44, "magnetic_order": "antiferromagnetic"}, "notes_on_the_results": {"notes": ["Among the atoms of Al, Vzz lies along 2 different directions.", "By Löwdin's projections, Al's p orbital along the axis of Vzz holds 0.95 electrons, and the two across it 0.75 each on average. These counts move charge from anions to cations, so they compare only between sites with like neighbours, and to about 0.03 electron. In our tests an imbalance of under 0.2 electron followed the gradient poorly.", "At Sc and Zr, a coarser mesh of k-points may change the gradient by up to a quarter, or by 0.04 × 10²¹ V/m² where it is small.", "The remaining notes are on the crystal's structure and ground state.", "DFT often gives a metal weak moments that the real one lacks, so this one's may not be real."]}, "run_times": {"this_property": ["r²SCAN single point with electric field gradients, 2 runs (8 atoms, spin-polarised): 42 s (1,248 k-points) and 85 s (2,520 k-points) on 16 vCPUs (Intel Xeon).", "r²SCAN single point (8 atoms, 1,344 k-points, spin-polarised): 40 s on 16 vCPUs (AMD EPYC).", "Together these used 45 vCPU-minutes."]}}